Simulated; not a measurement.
{"series": "Core levels of the products of the adsorption of the compounds SiX4 on bare bixbyite In₂O₃(111)", "what_changes": "the ligands", "about": "These values are gathered from the members' own records, and the series may have further members that aren't given here. A pair of members is compared in the methods that have both. The methods disagree on it if two put it in opposite orders, each by more than any stated margin, and it's otherwise too close to tell if one is within that margin. Signs are counted likewise. A percentage is null where the mean size is within the margin. Agreement between methods doesn't show that they're right.", "quantities": [{"quantity": "Si 2p3/2 binding energy from the clean face's vacuum level, in eV", "methods_and_checks": ["Plane-wave PAW DFT in VASP 6.6.1, as the difference of total energies with and without a core hole, corrected on a surface for the hole's periodic images. Each functional takes the same structure, which r²SCAN+rVV10 in our DFT code relaxed, mostly from a learned potential's proposal. Each element's binding energies are tied to one measured line, so the functionals' agreement on their size shows little, and it's their changes between members that test them. The runs have a frozen core, and on our test molecules r²SCAN's 2p shifts of Al, Si, P and S were on average 6 to 7% larger than all-electron PySCF's, by up to 0.6 eV, and some metals' were off by as large a share or more. A small shift whose initial- and final-state parts nearly cancel can be off by a larger one. A member with unlike atoms of an element gives the sort that its note names. Unless the quantity names an element, that atom can be of another element from one member to the next, as the one that binds comes first. Outside metals each face has its own zero, its vacuum level, so a change of binding energy between faces includes that of their potentials, and spectra wouldn't show it as it stands. Members can differ in their site and coverage, and their own records have the known errors."], "members": [{"member": "SiF4", "note": "2p3/2 of Si in F3Si, bonded to 3 F, and to O of the surface; its sort is unchecked against measurements", "r²SCAN": 108.98, "HSE06": 109.05, "PBEsol": 108.68}, {"member": "SiCl4", "note": "2p3/2 of Si in Cl3Si, bonded to 3 Cl, and to O of the surface; its sort is unchecked against measurements", "r²SCAN": 108.83, "HSE06": 108.9, "PBEsol": 108.57}], "agreement": {"margin": 0.1, "all methods": {"on_each_member's_sign": {"agree": 2, "disagree": 0}, "on_each_pair's_order": {"agree": 1, "disagree": 0}}, "HSE06 against r²SCAN": {"on_each_member's_sign": {"agree": 2, "disagree": 0}, "on_each_pair's_order": {"agree": 1, "disagree": 0}, "mean_difference": 0.07, "mean_absolute_difference_as_percent_of_the_mean_size": 0.1, "mean_absolute_difference_in_changes_between_members_as_percent_of_their_mean_size": 0.0}, "PBEsol against r²SCAN": {"on_each_member's_sign": {"agree": 2, "disagree": 0}, "on_each_pair's_order": {"agree": 1, "disagree": 0}, "mean_difference": -0.28, "mean_absolute_difference_as_percent_of_the_mean_size": 0.3, "mean_absolute_difference_in_changes_between_members_as_percent_of_their_mean_size": 26.7}}}, {"quantity": "shift of the named atom's line from the free molecule's, in eV", "methods_and_checks": ["Plane-wave PAW DFT in VASP 6.6.1, as the difference of total energies with and without a core hole, corrected on a surface for the hole's periodic images. Each functional takes the same structure, which r²SCAN+rVV10 in our DFT code relaxed, mostly from a learned potential's proposal. Each element's binding energies are tied to one measured line, so the functionals' agreement on their size shows little, and it's their changes between members that test them. The runs have a frozen core, and on our test molecules r²SCAN's 2p shifts of Al, Si, P and S were on average 6 to 7% larger than all-electron PySCF's, by up to 0.6 eV, and some metals' were off by as large a share or more. A small shift whose initial- and final-state parts nearly cancel can be off by a larger one. A member with unlike atoms of an element gives the sort that its note names. Unless the quantity names an element, that atom can be of another element from one member to the next, as the one that binds comes first. Outside metals each face has its own zero, its vacuum level, so a change of binding energy between faces includes that of their potentials, and spectra wouldn't show it as it stands. Members can differ in their site and coverage, and their own records have the known errors."], "members": [{"member": "SiF4", "note": "2p3/2 of Si in F3Si, bonded to 3 F, and to O of the surface; counted from free SiF4's Si bonded to 4 F; its sort is unchecked against measurements", "r²SCAN": -2.89, "HSE06": -2.93, "PBEsol": -2.91}, {"member": "SiCl4", "note": "2p3/2 of Si in Cl3Si, bonded to 3 Cl, and to O of the surface; counted from free SiCl4's Si bonded to 4 Cl; its sort is unchecked against measurements", "r²SCAN": -1.37, "HSE06": -1.38, "PBEsol": -1.42}], "agreement": {"margin": 0.1, "all methods": {"on_each_member's_sign": {"agree": 2, "disagree": 0}, "on_each_pair's_order": {"agree": 1, "disagree": 0}}, "HSE06 against r²SCAN": {"on_each_member's_sign": {"agree": 2, "disagree": 0}, "on_each_pair's_order": {"agree": 1, "disagree": 0}, "mean_difference": -0.025, "mean_absolute_difference_as_percent_of_the_mean_size": 1.2, "mean_absolute_difference_in_changes_between_members_as_percent_of_their_mean_size": 2.0}, "PBEsol against r²SCAN": {"on_each_member's_sign": {"agree": 2, "disagree": 0}, "on_each_pair's_order": {"agree": 1, "disagree": 0}, "mean_difference": -0.035, "mean_absolute_difference_as_percent_of_the_mean_size": 1.6, "mean_absolute_difference_in_changes_between_members_as_percent_of_their_mean_size": 2.0}}}, {"quantity": "shift from the substrate's own line, of a surface atom that the species has changed, in eV", "methods_and_checks": ["Plane-wave PAW DFT in VASP 6.6.1, as the difference of total energies with and without a core hole, corrected on a surface for the hole's periodic images. Each functional takes the same structure, which r²SCAN+rVV10 in our DFT code relaxed, mostly from a learned potential's proposal. Each element's binding energies are tied to one measured line, so the functionals' agreement on their size shows little, and it's their changes between members that test them. The runs have a frozen core, and on our test molecules r²SCAN's 2p shifts of Al, Si, P and S were on average 6 to 7% larger than all-electron PySCF's, by up to 0.6 eV, and some metals' were off by as large a share or more. A small shift whose initial- and final-state parts nearly cancel can be off by a larger one. A member with unlike atoms of an element gives the sort that its note names. Unless the quantity names an element, that atom can be of another element from one member to the next, as the one that binds comes first. Outside metals each face has its own zero, its vacuum level, so a change of binding energy between faces includes that of their potentials, and spectra wouldn't show it as it stands. Members can differ in their site and coverage, and their own records have the known errors."], "members": [{"member": "SiF4", "note": "3d5/2 of surface In bonded to 5 O, and to F of the species; its sort is unchecked against measurements", "r²SCAN": 0.3, "HSE06": 0.31, "PBEsol": 0.28}, {"member": "SiCl4", "note": "3d5/2 of surface In bonded to 5 O, and to Cl of the species; its sort is unchecked against measurements", "r²SCAN": -0.03, "HSE06": -0.05, "PBEsol": -0.02}], "agreement": {"margin": 0.1, "all methods": {"on_each_member's_sign": {"agree": 1, "disagree": 0, "too_close_to_tell": 1}, "on_each_pair's_order": {"agree": 1, "disagree": 0}}, "HSE06 against r²SCAN": {"on_each_member's_sign": {"agree": 1, "disagree": 0, "too_close_to_tell": 1}, "on_each_pair's_order": {"agree": 1, "disagree": 0}, "mean_difference": -0.005, "mean_absolute_difference_as_percent_of_the_mean_size": 9.1, "mean_absolute_difference_in_changes_between_members_as_percent_of_their_mean_size": 9.1}, "PBEsol against r²SCAN": {"on_each_member's_sign": {"agree": 1, "disagree": 0, "too_close_to_tell": 1}, "on_each_pair's_order": {"agree": 1, "disagree": 0}, "mean_difference": -0.005, "mean_absolute_difference_as_percent_of_the_mean_size": 9.1, "mean_absolute_difference_in_changes_between_members_as_percent_of_their_mean_size": 9.1}}}]}